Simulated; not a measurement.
{"formula": "Ti3Fe3N", "space_group": "Fd-3m", "property": "relaxed structure and formation energy", "method": {"name": "r²SCAN", "program": "dft", "known_error": "On magnetic metals in our tests, it missed measured formation enthalpies by 0.08 eV per atom and volumes by 2% on average. Its competing phases and elements may have used any of our builds. Put on one zero, their energies agreed within 0.13 meV per atom in nine of ten, but about one magnetic run in fifty ended in another state."}, "notes": ["A learned potential took the relaxation's first steps, and DFT finished it. No distortion of lower symmetry was looked for, except any that an order of spins or orbitals brings, so the crystal may be unstable against one.", "The hull is built from a list of measured and predicted phases of these elements, in the same method. Most of those were relaxed by a learned potential and then loosely by DFT, which in a few left the potential's cell as it was.", "In our tests the cohesive energies of 22 transition metals missed by 0.4 eV per atom on average, and a compound carries its elements' errors in proportion.", "The states at the Fermi level are averaged over about 0.1 eV.", "A label such as Fe1 counts that element's sites, in the structure's order.", "Our list of phases has no other structure of this formula, so none was compared.", "r²SCAN can give a metal moments that are too large, or that the real one lacks, and can choose the wrong order."], "structure": {"origin_choice": 2, "cell": {"a": 11.134}, "sites": [["Ti", "48f", 0.4348, 0.125, 0.125], ["Fe", "16c", 0, 0, 0], ["Fe", "32e", 0.2062, 0.2062, 0.2062], ["N", "16d", 0.5, 0.5, 0.5]], "relaxed_in": "r²SCAN", "before_relaxation": {"source": "a calculated one from the Alexandria database", "space_group": "Fd-3m", "origin_choice": 2, "cell": {"a": 11.096}, "sites": [["Ti", "48f", 0.4336, 0.125, 0.125], ["Fe", "16c", 0, 0, 0], ["Fe", "32e", 0.2058, 0.2058, 0.2058], ["N", "16d", 0.5, 0.5, 0.5]]}}, "values": {"formation_energy_eV_per_atom": -0.731, "energy_above_hull_meV_per_atom": 7, "cohesive_energy_eV_per_atom": 5.42, "band_gap_eV": 0.0, "states_at_fermi_level_per_eV_per_atom": 0.47, "unenhanced_sommerfeld_coefficient_mJ_per_K2_per_mol_of_atoms": 1.1, "density_g_per_cm3": 6.26, "volume_Å3_per_atom": 12.32, "magnetic_order": "ferromagnetic", "kind_of_order_is_decided_in_this_method": true, "net_moment_μB_per_formula_unit": 4.36, "dimensions_of_bonding": 3, "is_polar": false, "nearest_neighbours_Å": {"Ti–N": 2.1, "Fe–Fe": 2.4}, "neighbours": {"Ti": "2 N at 2.10 Å (140° apart), 6 Fe (2 at 2.67 and 4 at 2.85 Å) and 8 Ti (4 at 2.94 and 4 at 2.99 Å)", "Fe1": "6 Fe at 2.40 Å and 6 Ti at 2.85 Å [icosahedron]", "Fe2": "6 Fe (3 at 2.40 and 3 at 2.56 Å) and 6 Ti (3 at 2.67 and 3 at 2.85 Å) [icosahedron]", "N": "6 Ti at 2.10 Å [NTi₆ octahedron]"}, "lowest_mixture_of_other_formulas": [{"formula": "TiFe2", "space_group": "Fd-3m", "share_of_atoms": 0.643, "formation_energy_eV_per_atom": -0.218, "structure_is_by_analogy": true}, {"formula": "Ti6N5", "space_group": "C2/m", "share_of_atoms": 0.196, "formation_energy_eV_per_atom": -1.854, "structure_is_from": "Alexandria"}, {"formula": "Ti2N", "space_group": "P4_2/mnm", "share_of_atoms": 0.161, "formation_energy_eV_per_atom": -1.458, "structure_is_from": "the Materials Project"}], "energy_above_that_mixture_meV_per_atom": 7}, "notes_on_the_results": {"notes": ["The formation energy is relative to ω-Ti (lower in r²SCAN than its usual form), ferromagnetic bcc Fe and N₂ molecules.", "The TiFe₂ in the mixture lies 7 meV per atom below a measured form, which is in space group P6_3/mmc (COD 1539904)."]}, "run_times": {"relaxation_and_ground_state": ["The learned potential PET-OMat, first guess at the structure, which DFT may not use (28 atoms): 8 s on 4 vCPUs (Intel Xeon).", "r²SCAN single point (28 atoms, 3×3×3 k-mesh, spin-polarised): 55 s on 4 vCPUs (Intel Xeon).", "r²SCAN single point, 2 runs (28 atoms, 5×5×5 k-mesh, spin-polarised, light settings): 16 to 32 s each on 16 vCPUs.", "r²SCAN relaxation, 3 runs (28 atoms, 5×5×5 k-mesh, spin-polarised): from 30 s to 95 s (both of those: 6 steps) on 16 vCPUs (Intel Xeon), summing to 2.9 min.", "r²SCAN single point (28 atoms, 5×5×5 k-mesh, light settings): 15 s on 4 vCPUs (Intel Xeon).", "r²SCAN single point, 17 runs (spin-polarised): from 10 s (28 atoms, 5×5×5 k-mesh, light settings) to 2.2 min (56 atoms, 64 k-points, light settings) on 16 vCPUs, summing to 12 min.", "r²SCAN single point with band energies (28 atoms, 7×7×7 k-mesh, bands at 47 k-points, spin-polarised): 52 s on 16 vCPUs (Intel Xeon).", "Together these used 4.4 vCPU-hours."]}}